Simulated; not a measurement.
{"formula": "LaMgInSn", "space_group": "Pmmm", "property": "Mössbauer parameters", "of": {"nucleus": "119Sn"}, "method": {"name": "r²SCAN", "program": "dft", "known_error": "In our tests its isomer shifts missed 27 measured ones by 0.12 mm/s on average, and its splittings were typically a quarter off, and too large for tin(II)."}, "notes": ["The parameters are for atoms at rest. Velocities are for the γ ray of 23.87 keV. The splitting has the sign of eQVzz, for the excited level's tabulated quadrupole moment Q of −132 mb (Stone, IAEA, INDC(NDS)-0833, 2021).", "The isomer shift is against CaSnO₃ or SnO₂, from the density at the nucleus by a straight line that is fitted to the measured shifts of 27 sites. How well it ranks similar crystals hasn't been tested.", "Spin–orbit coupling is left out, which can move the gradients at and beside In and Sn. In our tests it moved some heavy elements' by next to nothing, and Bi's in Bi₂Se₃ by over half."], "values": {"sites": {"Sn": {"isomer_shift_mm_per_s": 2.17, "quadrupole_splitting_mm_per_s": -1.75, "Vzz_1e21_V_per_m2": 20.2, "asymmetry": 0.53, "Vzz_axis": "along c"}}}, "structure": {"cell": {"a": 4.609, "b": 4.758, "c": 4.899}, "sites": [["La", "1a", 0, 0, 0], ["Mg", "1g", 0, 0.5, 0.5], ["In", "1d", 0.5, 0, 0.5], ["Sn", "1f", 0.5, 0.5, 0]], "relaxed_in": "r²SCAN", "starting_structure": "a calculated one from the Alexandria database"}, "ground_state": {"method": "r²SCAN", "program": "dft", "energy_above_hull_meV_per_atom": 81, "magnetic_order": "none"}, "notes_on_the_results": {"notes": ["By Löwdin's projections, Sn's valence shell holds 1.46 s and 2.93 p electrons, of which the p orbital along the axis of Vzz holds 0.86 electrons, and the two across it 1.03 each on average. These counts move charge from anions to cations, so they compare only between sites with like neighbours, and to about 0.03 electron. In our tests an imbalance of under 0.2 electron followed the gradient poorly. In a few test crystals an s electron was worth about +3.6 mm/s of shift, and a p electron −0.4."]}, "run_times": {"this_property": ["r²SCAN single point with electric field gradients, 2 runs (4 atoms): 15 s (3,718 k-points) and 26 s (9,248 k-points) on 16 vCPUs (AMD EPYC).", "r²SCAN single point (4 atoms, 1,980 k-points): 35 s on 4 vCPUs (AMD EPYC).", "Together these used 13 vCPU-minutes."]}}